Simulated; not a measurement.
{"formula": "La6YAg5", "space_group": "Cmmm", "property": "optical response and colour of a metal", "method": {"name": "r²SCAN", "program": "dft", "known_error": "In our tests on 21 metals, its reflectance near 633 nm missed the measured one by 4 percentage points in the median, but by 19 to 28 in copper, TiN and AuAl₂, and in an earlier test by 38 in VN."}, "notes": ["The spectrum is that of independent particles, without local fields or spin–orbit coupling. The free electrons' damping isn't calculated, but taken as 0.1 eV. The transitions between bands are smeared by 0.1 eV, and their lifetimes, which would smooth peaks and dips, are left out.", "A reflectance is a flat surface's at normal incidence, and the colour is that of its mirror reflection in daylight. They and ε are means over polarisations. The film is free-standing and has that mean ε, and the sunlight is AM1.5G. The sphere is far smaller than the wavelength, and a value for a range is a mean over photon energy.", "r²SCAN puts the filled d bands of Ag too high, so any transitions from them begin too low, in a true metal by some tenths of an eV. r²SCAN misplaces the f levels of La, so the transitions from or to them are unreliable.", "The lowest plasmon is taken as the first energy at which ε₁ rises through zero with an ε₂ under 2, or under 5 if that zero is sharp. The strongest peak of energy loss can lie far higher. Over 8 eV ε₁ often grazes zero, so the plasmon can be many eV wide, and another zero could have counted. Its energy hasn't been tested against measurement."], "values": {"unscreened_plasma_energy_of_free_electrons_eV": 2.32, "least_unscreened_plasma_energy_over_polarisations_eV": 2.23, "polarisation_of_plasmon_and_onset": "none, as they are those of the mean ε", "lowest_plasmon_eV": 10.93, "interband_onset_eV": null, "reflectance_percent": {"450 nm": 48, "550 nm": 59, "633 nm": 63, "650 nm": 63}, "permittivity_at_633_nm": {"ε1": -8.5, "ε2": 15}, "interband_ε2": {"0.5 eV": 97, "0.75 eV": 68, "1 eV": 44, "1.25 eV": 30, "1.5 eV": 21, "2 eV": 15, "3 eV": 7.6, "5 eV": 5.2}, "plasmonic_quality_−ε1/ε2_at_633_nm": 0.55, "colour_CIELAB": {"L*": 82, "a*": -1, "b*": 10, "C*": 10}, "sunlight_absorbed_by_an_opaque_piece_percent": 37, "daylight_through_a_10_nm_film_percent": 34, "width_of_hyperbolic_range_eV": 0.0, "absorption_of_a_small_sphere_in_water_um2_per_um3": {"400 to 700 nm": 27, "700 to 1350 nm": 5.2}, "mean_interband_ε2_from_800_to_2500_nm": 49}, "structure": {"cell": {"a": 5.344, "b": 16.645, "c": 7.748}, "sites": [["La", "4k", 0, 0, 0.2786], ["La", "8n", 0, 0.322, 0.2452], ["Y", "2b", 0.5, 0, 0], ["Ag", "2c", 0.5, 0, 0.5], ["Ag", "4i", 0, 0.14, 0], ["Ag", "4j", 0, 0.1678, 0.5]], "relaxed_in": "r²SCAN", "starting_structure": "a calculated one from the Alexandria database"}, "ground_state": {"method": "r²SCAN", "program": "dft", "energy_above_hull_meV_per_atom": 70, "magnetic_order": "none"}, "notes_on_the_results": {"notes": ["The free electrons' plasma energy is 2.32 eV (2.4 along a, 2.3 along b and 2.2 along c). The mean ε₁ first rises through zero at 0.16 eV, but with an ε₂ of 237 that is too damped to count as a plasmon. The lowest zero that is sharp, or has little loss, is the plasmon at 10.93 eV.", "The mean ε₂ of the transitions between bands is already over 1 at 0.3 eV, the lowest energy that is looked at, so no onset is given. A clear window, in which it stays under 1 just above the plasmon, is looked for only where the plasmon lies under 5 eV.", "At 633 nm, depending on the polarisation, it reflects 61% along a, 65% along b and 63% along c, a contrast of 4 points.", "The absorption of a small sphere of it in water has no strong, clear peak between 0.5 and 5 eV, but rises to 71 μm² per μm³ by 5 eV. The sphere's plasmon needs ε₁ near −3.5 and a small ε₂.", "From 4.80 eV to 5.65 eV, ε₁ is negative for one polarisation and positive for another, and that is the widest of several such stretches. But to count as hyperbolic it has to be larger in size than ε₂ in both, and no such range is 0.05 eV wide. Within that stretch it comes nearest at 5.44 eV, where ε is −0.30 + 5.8i along a, 0.54 + 5.1i along b and −0.80 + 6.2i along c."]}, "run_times": {"this_property": ["r²SCAN single point with independent-particle optics (12 atoms, 200 k-points, 100-point k-mesh for the optics, 258 bands, k·p interpolation between the k-points): 1.8 min on 4 vCPUs (AMD EPYC)."]}}